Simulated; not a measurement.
{"formula": "Cu2As4S3Cl2", "space_group": "P2_1/m", "property": "electric field gradients and quadrupole couplings", "method": {"name": "r²SCAN+rVV10", "program": "dft", "known_error": "In our tests on 74 crystals, 83 quadrupole couplings of various elements lay typically 10% from the measured ones, and within 25% four times in five, though small ones can be far off."}, "notes": ["The gradients are for atoms at rest. Vzz is the tensor's principal value of largest size. A coupling is the size of eQVzz/h, for the isotope's tabulated quadrupole moment Q (Stone, IAEA, INDC(NDS)-0833, 2021). A site's number counts its element's sites in the structure's order.", "The remaining notes are on the crystal's structure and ground state.", "r²SCAN binds monovalent Cu in halides too weakly against divalent Cu and the metal, by 0.3 to 0.5 eV for each Cu atom in our tests against measurement. So it makes the real CuCl, CuBr and CuI unstable, and halides with less Cu too stable.", "r²SCAN+rVV10 puts Cu's and Ag's filled d levels too high, so such a compound's gap is typically 0.6 to 1.1 eV too narrow, and can close."], "caution": "Some of these results are doubtful; see the notes after them.", "values": {"sites": {"Cu": {"Vzz_1e21_V_per_m2": 2.98, "asymmetry": 0.41, "Vzz_axis": "at 78° to its shortest bond (to S)", "isotope": "63Cu", "quadrupole_coupling_size_MHz": 15.9, "highest_NQR_line_MHz": 8.15}, "As1": {"Vzz_1e21_V_per_m2": -19.6, "asymmetry": 0.01, "isotope": "75As", "quadrupole_coupling_size_MHz": 147, "highest_NQR_line_MHz": 73.7}, "As2": {"Vzz_1e21_V_per_m2": 20.2, "asymmetry": 0.05, "isotope": "75As", "quadrupole_coupling_size_MHz": 152, "highest_NQR_line_MHz": 76.0}, "As3": {"Vzz_1e21_V_per_m2": 20.0, "asymmetry": 0.11, "isotope": "75As", "quadrupole_coupling_size_MHz": 151, "highest_NQR_line_MHz": 75.5}, "S1": {"Vzz_1e21_V_per_m2": 12.5, "asymmetry": 0.97, "isotope": "33S", "quadrupole_coupling_size_MHz": 21.0, "highest_NQR_line_MHz": 12.0}, "S2": {"Vzz_1e21_V_per_m2": -15.3, "asymmetry": 0.92, "isotope": "33S", "quadrupole_coupling_size_MHz": 25.7, "highest_NQR_line_MHz": 14.5}, "Cl1": {"Vzz_1e21_V_per_m2": -8.36, "asymmetry": 0.32, "isotope": "35Cl", "quadrupole_coupling_size_MHz": 16.5, "highest_NQR_line_MHz": 8.39}, "Cl2": {"Vzz_1e21_V_per_m2": -7.66, "asymmetry": 0.79, "isotope": "35Cl", "quadrupole_coupling_size_MHz": 15.1, "highest_NQR_line_MHz": 8.32}}}, "structure": {"cell": {"a": 6.144, "b": 6.897, "c": 11.793, "beta": 102.91}, "sites": [["Cu", "4f", 0.0573, 0.0321, 0.1901], ["As", "2e", 0.4931, 0.25, 0.898], ["As", "2e", 0.5784, 0.25, 0.5958], ["As", "4f", 0.2379, 0.0691, 0.6086], ["S", "2e", 0.7609, 0.25, 0.7866], ["S", "4f", 0.304, -0.0022, 0.8003], ["Cl", "2e", 0.1081, 0.25, 0.0507], ["Cl", "2e", 0.2093, 0.25, 0.3512]], "relaxed_in": "r²SCAN+rVV10", "starting_structure": "a calculated one from the Materials Project"}, "ground_state": {"method": "r²SCAN+rVV10", "program": "dft", "energy_above_hull_meV_per_atom": 33, "magnetic_order": "none"}, "notes_on_the_results": {"notes": ["By Löwdin's projections, Cu's d orbitals hold 9.79 electrons, and dxy + dx²−y² − (dxz + dyz)/2 − dz² is −0.02, with z along the axis of Vzz. These counts move charge from anions to cations, so they compare only between sites with like neighbours, and to about 0.03 electron. A positive imbalance makes Vzz more positive, but uneven p orbitals, which aren't counted, often outweigh it.", "Where the asymmetry is near 1, Vzz's sign and axis say little."]}, "run_times": {"this_property": ["r²SCAN+rVV10 single point with electric field gradients (22 atoms, 90 k-points): 19 s on 16 vCPUs (AMD EPYC).", "r²SCAN+rVV10 single point (22 atoms, 90 k-points): 28 s on 16 vCPUs (AMD EPYC).", "Together these used 13 vCPU-minutes."]}}